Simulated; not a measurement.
{"formula": "Ti4NiZn5", "space_group": "P4/mmm", "property": "magnetic ground state among collinear orders", "method": {"name": "r²SCAN", "program": "dft", "known_error": "On metals with no moment on V to Ni or in an f shell in our tests, it told rightly whether a magnet has a net moment or is an antiferromagnet in 4 of 7, gave moments to 7 of 18 that have no magnetic order, and made weak magnets' moments several times too large. Its competing phases and elements may have used any of our builds. Put on one zero, their energies agreed within 0.13 meV per atom in nine of ten, but about one magnetic run in fifty ended in another state."}, "notes": ["The moments are spins alone, and a site's is that within a sphere whose radius is about 0.4 of its atom's shortest bond.", "A label such as Ti1 counts that element's sites, in the structure's order.", "The polarisation is averaged over about 0.1 eV, and is negative since it favours the spin of the negative moments.", "Moments that are too large can reverse the polarisation's sign, as they do in iron.", "In our tests r²SCAN made most magnetic metals' net moments too large, a few by over half. A weak moment can be several times too large, and even a large one may not be real."], "caution": "Some of these results are doubtful; see the notes after them.", "structure": {"cell": {"a": 2.833, "c": 18.203}, "sites": [["Ti", "2g", 0, 0, 0.1835], ["Ti", "2g", 0, 0, 0.3946], ["Ni", "1a", 0, 0, 0], ["Zn", "1d", 0.5, 0.5, 0.5], ["Zn", "2h", 0.5, 0.5, 0.0789], ["Zn", "2h", 0.5, 0.5, 0.2891]], "relaxed_in": "r²SCAN", "starting_structure": "a calculated one from the Alexandria database"}, "values": {"magnetic_order": "ferrimagnetic", "kind_of_order_is_decided_in_this_method": false, "net_moment_μB_per_formula_unit": 0.04, "magnetisation_T": 0.003, "site_moments_μB": {"Ti1": -0.76, "Ti2": 0.74, "Ni": 0.14}, "spin_polarisation_at_fermi_level_percent": -6, "list_of_orders": [{"order": "spins opposed in none of the Ti1–Ti1 pairs at 2.83 Å, all of the Ti2–Ti2 pairs at 3.84 Å, all of the Ti1–Ti2 pairs at 3.84 Å and none of the Ti1–Ti1 pairs at 6.68 Å", "energy_meV_per_magnetic_atom": -1.2}, {"order": "the ground state's order (spins opposed in none of the Ti1–Ti1 pairs at 2.83 Å, none of the Ti2–Ti2 pairs at 3.84 Å, all of the Ti1–Ti2 pairs at 3.84 Å and none of the Ti1–Ti1 pairs at 6.68 Å)", "energy_meV_per_magnetic_atom": 0}, {"order": "spins opposed in none of the Ti1–Ti1 pairs at 2.83 Å, all of the Ti2–Ti2 pairs at 3.84 Å, none of the Ti1–Ti2 pairs at 3.84 Å and none of the Ti1–Ti1 pairs at 6.68 Å", "energy_meV_per_magnetic_atom": 0.8}, {"order": "spins opposed in all of the Ti1–Ti1 pairs at 2.83 Å, none of the Ti2–Ti2 pairs at 3.84 Å, none of the Ti1–Ti2 pairs at 3.84 Å and none of the Ti1–Ti1 pairs at 6.68 Å (0.2 μB on Ti)", "energy_meV_per_magnetic_atom": 90}]}, "ground_state": {"method": "r²SCAN", "program": "dft", "energy_above_hull_meV_per_atom": 64}, "notes_on_the_results": {"notes": ["By their coarse meshes of k-points, the list's energies can be several meV off.", "The crystal's relaxation moved far from the starting structure.", "The magnetic order is undecided, since the lowest states are too close to rank with confidence. One of them has a net moment of 1.7 μB per formula unit, and the values are for another. Its opposed Ti moments are equal, as in an antiferromagnet, and it counts as ferrimagnetic only because no symmetry relates their sites. Spins are parallel out to 2.83 Å, and opposed in all of the Ti1–Ti2 pairs at 3.84 Å and in none of the Ti1–Ti1 pairs at 4.01 Å.", "This is the lowest state found from 33 collinear starts. The list's distances and energies, per Ti, are from rougher runs with fewer k-points, on the structure relaxed from parallel spins. With the two compared states relaxed and with the full k-points, none of them lies lower. Some spins of a parallel start turned over by themselves, so there is no relaxed parallel state to compare with. The list leaves out further states, from +1.2 up."]}}